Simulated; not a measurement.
{"formula": "Y3Au2In3", "space_group": "P-62m", "property": "plasma frequency and Fermi velocity", "method": {"name": "r²SCAN", "program": "The DFT code and BoltzTraP2 26.3.1", "known_error": "In our tests on 28 metals, its plasma frequencies missed the measured ones by 13% in the median and were mostly too high, most of all in the magnets Fe and FeSn, at 1.7 and 2.6 times the measured."}, "notes": ["BoltzTraP2 interpolated the bands from 247 irreducible k-points. The sums over the Fermi surface are at 300 K, without spin–orbit coupling. The plasma frequency is Drude's, unscreened. All electrons are taken to have one mean free path λ, which isn't calculated. Correlations that make electrons heavier are left out."], "structure": {"cell": {"a": 7.743, "c": 3.738}, "sites": [["Y", "3f", 0.4113, 0, 0], ["Au", "2d", "1/3", "2/3", 0.5], ["In", "3g", 0.7678, 0, 0.5]], "relaxed_in": "r²SCAN", "starting_structure": "a calculated one from the Alexandria database"}, "values": {"plasma_frequency_eV": 4.1, "rms_fermi_velocity_1e5_m_per_s": 5.89, "resistivity_times_mean_free_path_1e-16_ohm_m2": 17.7, "lowest_plasma_frequency_eV": 3.1, "highest_plasma_frequency_eV": 5.6, "resistivity_times_mean_free_path_along_best_axis_1e-16_ohm_m2": 10.1, "resistivity_times_mean_free_path_along_worst_axis_1e-16_ohm_m2": 28.2}, "ground_state": {"method": "r²SCAN", "program": "dft", "energy_above_hull_meV_per_atom": 17, "magnetic_order": "none"}, "notes_on_the_results": {"notes": ["The plasma frequency is 3.10 eV in the ab plane and 5.60 along c, with a root mean square of 4.10. On their own k-mesh, these sums have 0.45 states per eV and atom at the Fermi level.", "The resistivity times λ is 28.2 × 10⁻¹⁶ Ω m² in the ab plane and 10.1 along c, with a harmonic mean of 17.7."]}, "run_times": {"this_property": ["r²SCAN single point with band energies, 2 runs (8 atoms, 275 k-points): 23 s (bands at 49 k-points) and 32 s (bands at 120 k-points) on 4 vCPUs (AMD EPYC).", "r²SCAN single point with band energies, 3 runs (8 atoms, 275 k-points): from 18 s to 20 s (both of those: bands at 320 k-points) on 16 vCPUs (AMD EPYC), summing to 57 s.", "BoltzTraP2, band interpolation and Boltzmann transport, 3 runs (8 atoms, 7 bands): from 5 s (49 irreducible k-points) to 6 s (247 irreducible k-points) on 4 vCPUs (AMD EPYC), summing to 16 s.", "Together these used 20 vCPU-minutes."]}}